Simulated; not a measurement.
{"formula": "CuAsO3", "space_group": "R-3", "property": "surface energy and work function", "of": {"face": "(1 0 -1 1)", "terminations": ["O, with As at 0.12 Å beneath it as cut", "Cu, with O at 0.22 Å beneath it as cut"]}, "method": {"name": "r²SCAN on a slab", "program": "dft", "known_error": "In our r²SCAN tests, work functions were 0.2 eV too low on average and up to 0.7 (37 faces of 16 crystals), and five elements' mean surface energies within 21% of measurement; compounds' are untested."}, "notes": ["The surface stress is rough: in our test on one face of a metal, it went from 0.8 to 1.9 N/m with the mesh and the thickness.", "The cut breaks 7.8 As–O (1.86 to 1.88 Å) and 7.8 Cu–O (2.01 Å) bonds per nm², besides 7.8 Cu–O (2.64 Å) contacts, for the two new faces together.", "The slab's two sides differ, so its energy and stress are their means, and any pair of numbers is in the order of the terminations.", "The slab is bare and stoichiometric. A learned potential (PET-OMat) chose its cut and starting positions, from which r²SCAN relaxed it, with its middle held. A reconstruction may have been missed, and no other thickness was tried.", "The remaining notes are on the crystal's structure and ground state.", "r²SCAN binds monovalent Cu in oxides too weakly against divalent Cu and the metal, by about 0.1 eV for each Cu atom in our test against measurement. So it makes Cu₂O unstable against CuO and Cu, though the real one is stable.", "r²SCAN puts Cu's and Ag's filled d levels too high, so such a compound's gap is typically 0.8 to 1.5 eV too narrow, and can close."], "caution": "Some of these results are doubtful; see the notes after them.", "values": {"mean_surface_energy_J_per_m2": 0.31, "work_function_eV": [5.87, 5.77], "mean_tensile_surface_stress_averaged_over_directions_N_per_m": 0.4, "outer_atoms_move_out_from_slab_middle_A": [{"O": -0.16}, {"Cu": -0.89}]}, "structure": {"cell": {"a": 4.955, "c": 14.847}, "sites": [["Cu", "6c", 0, 0, 0.1187], ["As", "6c", 0, 0, 0.3359], ["O", "18f", 0.0039, 0.3807, 0.93]], "relaxed_in": "r²SCAN", "starting_structure": "a calculated one from the Open Quantum Materials Database", "slab": {"atoms": 30, "thickness_A": 12.4, "surface_cell": {"a": 4.96, "b": 5.72, "gamma": 115.7}}}, "ground_state": {"method": "r²SCAN", "program": "dft", "energy_above_hull_meV_per_atom": 141, "magnetic_order": "none"}, "notes_on_the_results": {"notes": ["Relaxing forms new Cu–O bonds of 1.87 Å in place of severed ones.", "It moves Cu atoms by up to 1.5 Å, so the values are of a face that has rearranged, and may no longer end as it was cut.", "The atoms of so soft a crystal can stay where the learned potential left them, with forces under the limit, so the outer atoms' moves are unsure.", "The remaining notes are on the crystal's structure and ground state.", "Learned potentials relaxed some other structures of this formula and put them higher, and DFT didn't calculate them, so one may still be lower."]}, "run_times": {"this_property": ["The learned potential PET-OMat, first guess at the structure, which DFT may not use (10 atoms): 8 s on 4 vCPUs (Intel Xeon).", "The learned potential PET-OMat, screening and relaxations of candidate slabs, 3 runs (at most 112 atoms): from 1.9 min (1 face) to 11 min (14 faces) on 16 vCPUs, summing to 16 min.", "r²SCAN relaxation in a fixed cell, 5 runs (cell with vacuum): from 19 s (30 atoms, 64 k-points, 6 steps) to 4.6 min (80 atoms, 20 k-points, 13 steps) on 16 vCPUs (AMD EPYC), summing to 11 min.", "r²SCAN single point, 8 runs: from 14 s (30 atoms, 121 k-points, cell with vacuum) to 2.6 min (80 atoms, 42 k-points, cell with vacuum) on 16 vCPUs (AMD EPYC), summing to 9.6 min.", "Together these used 9.8 vCPU-hours.", "These runs were for 5 cuts of its faces together."]}}